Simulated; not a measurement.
{"material": "A monolayer of GeSe, of SnS's type", "series": ["A monolayer of GeSe: the biaxial strain changes", "A monolayer of GeSe: the strain along x (with y held) changes", "A monolayer of GeSe: the strain along y (with x held) changes", "Monolayers of SnS's type, with X and Se: the element X changes", "Monolayers of SnS's type, with Ge and X: the element X changes", "Monolayers of SnS's type, with X and Se above, Ge and Se below: the element X changes", "Monolayers of SnS's type, with Ge and Se above, X and Se below: the element X changes", "Monolayers of SnS's type, with Ge and X above, Ge and Se below: the element X changes", "Monolayers of SnS's type, with Ge and Se above, Ge and X below: the element X changes"], "method": "Plane-wave PAW DFT in VASP, with static nuclei and a dipole correction, for a free-standing layer. It's relaxed in r²SCAN+rVV10 at 600 eV and 10×10 k-points, and everything is relaxed again in each of r²SCAN, PBEsol and LDA. In PBEsol and LDA, in which some of its forms have small gaps, the energies of its path and forms are instead from single points on those structures, with 20×20 k-points. The polar form's lattice is relaxed. HSE06 gives single points on the r²SCAN+rVV10 structures, at 350 eV and 8×8 k-points. Levels are generalised Kohn–Sham ones, on the mesh and the lines of symmetry, or for HSE06 on its mesh and at the main method's edges and valleys. Spin–orbit coupling is left out unless it's named, and starts with spin were tried in r²SCAN+rVV10. The layer's type of structure is assumed, and it may never have been made in that form. The polar form is tested by shaking it and relaxing it again without symmetry, in one cell. A reversal is the same in every cell, on the polar form's lattice. Its path is a climbing-image elastic band without symmetry, by way of the lowest of several forms that lie midway between the polarities. Any other of those that lies under that band's top gets a band too, and the lowest top, to within 1%, is the barrier. It's tested for a lower way beside it, by its curvatures or, if it's a midway form, by a shake. HSE06's barrier is only the highest of its energies at the summits and wells of r²SCAN+rVV10's path, and not its own saddle's. Real layers switch by nuclei and moving walls, so the barrier gives no coercive field or Curie temperature. The FFT grids are set by hand, so that compared runs share them, and VASP warns wherever one is under its accurate size.", "definitions": "The layer has two puckered planes, in a rectangular cell of 4 atoms. Its polar shift is the metals' along x (armchair), against the chalcogens that they face across the layer. The polarisation is the dipole per area, from Berry phases on the straight way from no shift, and the effective charge is a metal's share of that dipole over the shift. The barrier is the top of the path over the polar form, with that form's lattice held. A free lattice could instead turn its polar axis by way of the form with the shift along the diagonal, which lies far lower.", "known_errors": ["Against measurements, r²SCAN+rVV10's mean absolute error, as a share of their mean, is 0.4% for lattice constants (16 values; 8% in changes between like cases, with 15 of 16 the right way; mark met); 21% for polar displacements in the types of NbOI₂ and CuInP₂S₆ (8 values, mostly too low; 33% in changes between like cases, with 5 of 5 the right way; mark missed); 5% for the metals' pairing in NbOI₂'s type (3 values, mostly too high; 16% in changes between like cases, with 3 of 3 the right way; mark met); and it's right on whether one cell is polar, antipolar or centred for 17 of 17 compounds (mark met). The marks are our own, and were set beforehand. Nearly all those measurements are of bulk crystals, and some at room temperature. They don't include the lattices of SnS, SnSe, GeS or GeSe, on which the methods differ far more.", "Polarisations and barriers weren't checked against measurements. In an early sample of these monolayers, r²SCAN+rVV10's barriers differ from the RPA's by 4.6% (4 cases, mostly above, and 8% at worst). A barrier depends steeply on the lattice. Repeats with other shakes and four times the search found no lower form, and moved the relaxed barriers by up to 0.2 meV a cell in SnS, GeSe and In₂Se₃, and 2.5 meV (0.9%) in CuInP₂S₆.", "In an early sample, Quantum ESPRESSO differs from VASP by 0.1% (2 cases, mostly below, and 0.8% at worst) in the polarisation, and 3.0% (2 cases, and 47% at worst) in the barrier. Each such percentage is the sum of the differences' sizes over the sum of the values'. A later case can differ by more than the sample's worst.", "Band edges and gaps weren't checked against measurements. These methods' gaps, HSE06's included, are usually under a free layer's quasiparticle gap."], "doubts": ["Some of these results are doubtful; see the notes after them."], "verdict": {"r²SCAN+rVV10": "The polar form is a local minimum.", "r²SCAN": "The polar form is a local minimum.", "PBEsol": "The polar form is a local minimum.", "LDA": "The polar form is a local minimum.", "methods_agree_on_whether_it_has_a_stable_polar_form": "yes", "lower_forms": "Another form, listed below or met on the path of reversal, lies under it by at least 69 meV a cell in r²SCAN+rVV10 and 36 meV a cell in r²SCAN."}, "form_relaxed_from_a_polar_start": {"r²SCAN+rVV10": {"lattice_A": [4.616, 3.772], "thickness_A": 2.59, "polar_shift_A": 0.577}, "r²SCAN": {"lattice_A": [4.753, 3.753], "thickness_A": 2.61, "polar_shift_A": 0.648}, "PBEsol": {"lattice_A": [4.071, 3.943], "thickness_A": 2.64, "polar_shift_A": 0.245}, "LDA": {"lattice_A": [4.026, 3.913], "thickness_A": 2.63, "polar_shift_A": 0.233}, "r²SCAN+rVV10_bonds_A": ["Ge: 1 Se at 2.53, 2 Se at 2.56, 2 Se at 3.45"], "polarisation_pC_per_m": {"r²SCAN+rVV10": 494.0, "r²SCAN": 513.0, "PBEsol": 285.0, "LDA": 284.0, "HSE06": 489.0}, "effective_charge_e": {"r²SCAN+rVV10": 4.7, "r²SCAN": 4.4, "PBEsol": 5.8, "LDA": 6.0, "HSE06": 4.6}, "gap_eV": {"r²SCAN+rVV10": 1.577, "r²SCAN": 1.799, "PBEsol": 0.867, "PBEsol with spin–orbit coupling": 0.84, "LDA": 0.807, "HSE06": 1.878}, "valence_and_conduction_edges_against_the_vacuum_above_eV": {"r²SCAN+rVV10": [-4.96, -3.383], "r²SCAN": [-5.145, -3.346], "PBEsol": [-4.313, -3.446], "PBEsol with spin–orbit coupling": [-4.308, -3.468], "LDA": [-4.42, -3.613], "HSE06": [-5.098, -3.22]}, "their_places": {"r²SCAN+rVV10": ["0.78 of the way from Γ to X", "0.76 of the way from Γ to Y"], "PBEsol with spin–orbit coupling": ["0.80 of the way from Γ to X", "0.85 of the way from Γ to Y"], "HSE06": ["0.78 of the way from Γ to X", "0.76 of the way from Γ to Y"]}}, "other_forms'_energies_on_that_lattice_meV_per_cell": {"with no polar shift": {"r²SCAN+rVV10": 556.0, "r²SCAN": 737.56, "PBEsol": 29.52, "LDA": 25.92, "HSE06": 518.86}, "with the shift turned along y": {"r²SCAN+rVV10": 537.93, "r²SCAN": 710.75, "PBEsol": 22.8, "LDA": 19.46}, "with the cell's two metals shifted opposite ways": {"r²SCAN+rVV10": 221.84, "r²SCAN": 230.99, "PBEsol": "relaxes to no shift", "LDA": "relaxes to no shift"}, "relaxed from a start with the two planes slid opposite ways, and the metals close together between the chalcogens": {"r²SCAN+rVV10": -69.15, "r²SCAN": -36.27, "PBEsol": 112.9, "LDA": 141.35}}, "other_forms'_energies_on_their_own_lattices_meV_per_cell": {"with no polar shift": {"r²SCAN+rVV10": 137.01, "r²SCAN": 177.35, "PBEsol": 16.13, "LDA": 14.86}, "with the shift along the diagonal": {"r²SCAN+rVV10": 77.25, "r²SCAN": 105.66, "PBEsol": 6.07, "LDA": 5.44}}, "reversal_with_the_lattice_held": {"barrier_meV_per_cell": {"r²SCAN+rVV10": 391.85, "r²SCAN": 500.38, "PBEsol": 22.8, "LDA": 19.46, "HSE06": 366.29}, "methods_agree_that_the_top_is_above_the_polar_form": "yes", "route": {"r²SCAN+rVV10": "By the form with the cell's two metals shifted opposite ways, with a top on each side of that.", "r²SCAN": "By the form with the cell's two metals shifted opposite ways, with a top on each side of that.", "PBEsol": "By the form with the shift turned along y, which is its top to within 0.5 meV.", "LDA": "By the form with the shift turned along y, which is its top to within 0.5 meV."}, "r²SCAN+rVV10_path": {"note": "The second half is the first one's image.", "distance_over_all_atoms_A": [0.0, 0.16, 0.37, 0.6, 0.91, 1.12], "energy_meV_per_cell": [0.0, 41.5, 244.2, 391.9, 247.1, 221.8], "polar_shift_A": [0.58, 0.51, 0.37, 0.21, 0.03, 0.0], "bonds_at_the_top_A": ["Ge: 1 Se at 2.47, 1 Se at 2.76, 1 Se at 2.90, 1 Se at 3.08, 1 Se at 3.20", "Ge: 1 Se at 2.50, 1 Se at 2.60, 1 Se at 2.63, 1 Se at 3.37, 1 Se at 3.39"], "largest_force_left_at_the_top_eV_per_A": 0.017}}, "other_forms_in_larger_cells": {"search": "The learned potential PET-MAD relaxed 96 shaken starts in cells of 1×1, 2×1, 1×2, 3×1 and 2×2, on the polar form's lattice. It found no other form lower than 10 meV an atom above the polar one."}, "r²SCAN+rVV10_structure_relaxed_from_a_polar_start": {"cell_A": [[4.6158, 0.0, 0.0], [0.0, 3.7723, 0.0], [0.0, 0.0, 17.0]], "fractional_positions": {"Ge": "0.1080 0.0000 0.5760; 0.6080 0.5000 0.4240", "Se": "0.4829 0.5000 0.5686; 0.9829 0.0000 0.4314"}}, "notes_on_the_results": {"doubts": ["In r²SCAN+rVV10 and r²SCAN the gap closes with no polar shift or at the top, so those energies depend more on the k-mesh.", "In PBEsol and LDA the form with slid planes has little or no gap, so its energy depends more on the k-mesh."]}, "run_times": ["r²SCAN+rVV10 relaxation in VASP (4 atoms): 1,174 s on 32 vCPUs (Intel Xeon).", "r²SCAN+rVV10 relaxation in VASP, 8 runs (4 atoms): 215 to 944 s each on 16 vCPUs (AMD EPYC, Intel Xeon).", "r²SCAN+rVV10 single point and bands in VASP (4 atoms): 170 s on 32 vCPUs (AMD EPYC).", "r²SCAN+rVV10 relaxation in VASP (4 atoms): 540 s on 8 vCPUs (AMD EPYC).", "r²SCAN+rVV10 elastic band in VASP, 2 runs (4 atoms): 1,206 to 1,896 s each on 32 vCPUs (AMD EPYC, Intel Xeon).", "r²SCAN+rVV10 Berry phases in VASP (4 atoms): 405 s on 32 vCPUs (AMD EPYC).", "r²SCAN relaxation in VASP, 8 runs (4 atoms): 343 to 847 s each on 16 vCPUs (AMD EPYC, Intel Xeon).", "r²SCAN single point and bands in VASP (4 atoms): 109 s on 32 vCPUs (AMD EPYC).", "r²SCAN relaxation in VASP (4 atoms): 409 s on 8 vCPUs (AMD EPYC).", "r²SCAN elastic band in VASP, 2 runs (4 atoms): 896 to 1,854 s each on 32 vCPUs (AMD EPYC).", "r²SCAN Berry phases in VASP (4 atoms): 409 s on 32 vCPUs (AMD EPYC).", "PBEsol relaxation in VASP, 7 runs (4 atoms): 85 to 1,070 s each on 8 vCPUs (AMD EPYC, Intel Xeon).", "PBEsol single point and bands in VASP (4 atoms): 115 s on 16 vCPUs (AMD EPYC).", "PBEsol single point and bands with spin–orbit coupling in VASP (4 atoms): 285 s on 32 vCPUs (AMD EPYC).", "PBEsol relaxation in VASP, 2 runs (4 atoms): 402 to 745 s each on 16 vCPUs (AMD EPYC).", "PBEsol elastic band in VASP (4 atoms): 264 s on 32 vCPUs (AMD EPYC).", "PBEsol Berry phases in VASP (4 atoms): 383 s on 16 vCPUs (AMD EPYC).", "PBEsol single points in VASP, 7 runs (4 atoms): 50 to 141 s each on 16 vCPUs (AMD EPYC, Intel Xeon).", "PBEsol single points in VASP, 5 runs (4 atoms): 68 to 128 s each on 32 vCPUs (AMD EPYC, Intel Xeon).", "LDA relaxation in VASP, 7 runs (4 atoms): 132 to 479 s each on 8 vCPUs (AMD EPYC).", "LDA single point and bands in VASP (4 atoms): 81 s on 16 vCPUs (Intel Xeon).", "LDA relaxation in VASP, 2 runs (4 atoms): 381 to 389 s each on 16 vCPUs (AMD EPYC).", "LDA elastic band in VASP (4 atoms): 429 s on 32 vCPUs (AMD EPYC).", "LDA Berry phases in VASP (4 atoms): 238 s on 16 vCPUs (AMD EPYC).", "LDA single points in VASP, 7 runs (4 atoms): 69 to 115 s each on 16 vCPUs (AMD EPYC, Intel Xeon).", "LDA single points in VASP, 5 runs (4 atoms): 71 to 147 s each on 32 vCPUs (AMD EPYC, Intel Xeon).", "HSE06 single point in VASP, 4 runs (4 atoms): 483 to 940 s each on 32 vCPUs (AMD EPYC).", "r²SCAN+rVV10 single points with spin in VASP, 2 runs (4 atoms): 437 to 804 s each on 16 vCPUs (AMD EPYC).", "HSE06 Berry phases in VASP (4 atoms): 750 s on 16 vCPUs (AMD EPYC).", "a search for other forms with the learned potential PET-MAD (16 atoms): 61 s on 16 vCPUs (AMD EPYC)."]}